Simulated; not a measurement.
{"formula": "BaEr2CuO5", "space_group": "Pnma", "property": "band gap and magnetic moments under pressure", "method": {"name": "r²SCAN, from cells of slightly less and more volume with the shape and atoms relaxed, at 0 K", "program": "our DFT code", "known_error": "In our tests of r²SCAN on nine mostly stiff crystals without moments, the gap's dE/d ln V was on average 1.0 eV from the measured one and its dE/dP 7 meV per GPa, though a soft crystal's error per GPa can be many times that, and those tests say nothing of a magnet's slopes; none of those tests used our PAW files with 4f in the core."}, "notes": ["With 4f held in the core, the band edges are those of the other electrons, and the real crystal may have a 4f level between them.", "The remaining notes are on the crystal's structure and ground state.", "Er is calculated as trivalent, with its 4f electrons held in the core, so their moment and levels are left out. Its PAW file is pslibrary's, regenerated with an added f projector that was set by agreement with VASP.", "r²SCAN can choose the wrong magnetic order, or give one to a crystal that really has none."], "caution": "Some of these results are doubtful; see the notes after them.", "structure": {"cell": {"a": 12.057, "b": 5.615, "c": 7.076}, "sites": [["Ba", "4c", 0.0953, 0.25, 0.07], ["Er", "4c", 0.2122, 0.25, 0.6158], ["Er", "4c", 0.4258, 0.25, 0.8977], ["Cu", "4c", 0.3392, 0.25, 0.2842], ["O", "4c", 0.399, 0.25, 0.584], ["O", "8d", 0.0677, -0.0055, 0.6632], ["O", "8d", 0.2276, 0.0036, 0.3573]], "relaxed_in": "r²SCAN", "starting_structure": "a measured one from the Crystallography Open Database"}, "values": {"gap_slope_with_pressure_meV_per_GPa": 1.3, "gap_slope_with_log_volume_eV": -0.18, "least_direct_gap_slope_with_log_volume_eV": -0.12, "log_moment_slope_with_log_volume": 0.05, "hydrostatic_bulk_modulus_GPa": 139}, "ground_state": {"method": "r²SCAN", "program": "our DFT code", "energy_above_hull_meV_per_atom": 0, "band_gap_eV": 1.59, "magnetic_order_without_4f_moments": "antiferromagnetic"}, "notes_on_the_results": {"notes": ["With 2% less and more volume (steps of 0.02 in ln V), and the shape and atoms relaxed, in the same magnetic order, the pressure changes by +2.92 and −2.64 GPa, which is a bulk modulus of 139 GPa. Each 1% of volume changes a by 0.28%, b by 0.26% and c by 0.46%.", "The r²SCAN gap changes by +2 meV when squeezed and by −5 meV when stretched, so dE/d ln V is −0.18 eV and dE/dP is 1.3 meV per GPa. The two sides differ, so that slope is rough.", "The least direct gap changes by +1 meV when squeezed and by −4 meV when stretched, so its dE/d ln V is −0.12 eV and its dE/dP is 0.9 meV per GPa. The two sides differ, so that slope is rough.", "The integral of the spin density's size, which is 0.12 μB per atom, changes by −0.09% when squeezed and by +0.10% when stretched, so d ln m/d ln V is 0.05.", "A slope of under 1 eV in the volume is within the method's error, so even its sign is unsure.", "The remaining notes are on the crystal's structure and ground state.", "Without a U, the gap in r²SCAN of a compound with moments on an open d shell can be several times too narrow."]}, "run_times": {"this_property": ["Our DFT code, r²SCAN relaxation in a fixed cell, 7 runs (72 atoms, 48 k-points, spin-polarised): from 1.7 min (4 steps) to 2.9 min (1 step) on 16 vCPUs, summing to 16 min.", "Our DFT code, r²SCAN single point with band energies, 3 runs (72 atoms, 48 k-points, spin-polarised): from 97 s (bands at 30 k-points) to 4.8 min (bands at 25 k-points) on 16 vCPUs, summing to 11 min.", "Together these used 7.0 vCPU-hours."]}}